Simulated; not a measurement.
{"formula": "MnZr6Cl15", "space_group": "Im-3m", "property": "electric field gradients and quadrupole couplings", "method": {"name": "r²SCAN+rVV10", "program": "dft", "known_error": "In our tests on 74 crystals, none a known magnet or with a U, 83 quadrupole couplings lay typically 10% from the measured ones, but small ones can be far off, and in four salts with nearly degenerate d orbitals Fe's Mössbauer splittings were mostly 1.6 to 3 times too large."}, "notes": ["The gradients are for atoms at rest. Vzz is the tensor's principal value of largest size. A coupling is the size of eQVzz/h, for the isotope's tabulated quadrupole moment Q (Stone, IAEA, INDC(NDS)-0833, 2021). A site's number counts its element's sites in the structure's order.", "The remaining notes are on the crystal's structure and ground state.", "Without a U, r²SCAN+rVV10 can turn an insulating oxide or halide with moments into a metal.", "r²SCAN+rVV10 can give a metal moments that are too large, or that the real one lacks, and can choose the wrong order."], "caution": "Some of these results are doubtful; see the notes after them.", "structure": {"cell": {"a": 10.191}, "sites": [["Mn", "2a", 0, 0, 0], ["Zr", "12e", 0.2403, 0, 0], ["Cl", "6b", 0, 0.5, 0.5], ["Cl", "24h", 0, 0.2498, 0.2498]], "relaxed_in": "r²SCAN+rVV10", "starting_structure": "a guess, made by putting other elements into another crystal's structure, and relaxing or resizing it with learned potentials"}, "values": {"sites": {"Mn": {"Vzz_1e21_V_per_m2": -12.4, "asymmetry": 0.0, "isotope": "55Mn", "quadrupole_coupling_size_MHz": 99.3, "highest_NQR_line_MHz": 29.8}, "Zr": {"Vzz_1e21_V_per_m2": -5.41, "asymmetry": 0.0, "isotope": "91Zr", "quadrupole_coupling_size_MHz": 23.0, "highest_NQR_line_MHz": 6.91}, "Cl1": {"Vzz_1e21_V_per_m2": 11.9, "asymmetry": 0.05, "Vzz_axis": "along ⟨100⟩ (towards a neighbouring Zr)", "isotope": "35Cl", "quadrupole_coupling_size_MHz": 23.5, "highest_NQR_line_MHz": 11.7}, "Cl2": {"Vzz_1e21_V_per_m2": -5.23, "asymmetry": 0.34, "Vzz_axis": "along ⟨100⟩", "isotope": "35Cl", "quadrupole_coupling_size_MHz": 10.3, "highest_NQR_line_MHz": 5.26}}}, "ground_state": {"method": "r²SCAN+rVV10", "program": "dft", "energy_above_hull_meV_per_atom": 41, "magnetic_order": "ferrimagnetic", "kind_of_order_is_decided_in_this_method": false}, "notes_on_the_results": {"notes": ["By Löwdin's projections, Cl1's p orbital along the axis of Vzz holds 1.71 electrons, and the two across it 1.91 each on average; Cl2's p orbital along the axis of Vzz holds 1.86 electrons, and the two across it 1.76 each on average. These counts move charge from anions to cations, so they compare only between sites with like neighbours, and to about 0.03 electron. In our tests such counts followed large changes of a gradient, but not always those of about 10%.", "At Mn and Zr, a coarser mesh of k-points may change the gradient by up to a quarter, or by 0.04 × 10²¹ V/m² where it is small.", "The gradients are those of the magnetic state, whose order, uneven filling of the orbitals or slight distortion can give a site a gradient or an asymmetry that the structure's symmetry forbids. Where it makes a site's atoms differ, the largest is given. Vzz runs from +10.3 to +11.9 at Cl1, from −5.23 to −5.00 at Cl2 and from −5.41 to −2.09 at Zr. An NQR line leaves out the hyperfine field of that order, which would split it.", "The remaining notes are on the crystal's structure and ground state.", "The magnetic order is undecided, since the lowest states are too close to rank with confidence.", "A distortion to a lower symmetry strains the crystal by up to 1.4% and shifts atoms by up to 0.04 Å, which is averaged out in the structure that is given."]}, "run_times": {"this_property": ["r²SCAN+rVV10 single point with electric field gradients, 2 runs (22 atoms, spin-polarised): 75 s (384 k-points) and 82 s (192 k-points) on 16 vCPUs.", "r²SCAN+rVV10 single point (22 atoms, 192 k-points, spin-polarised): 44 s on 16 vCPUs (AMD EPYC).", "Together these used 54 vCPU-minutes."]}}